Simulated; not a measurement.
{"formula": "Mg2Pd3Al2", "space_group": "R-3m", "property": "plasma frequency and Fermi velocity", "method": {"name": "r²SCAN", "program": "The DFT code and BoltzTraP2 26.3.1", "known_error": "In our tests on 28 metals, its plasma frequencies missed the measured ones by 13% in the median and were mostly too high, most of all in the magnets Fe and FeSn, at 1.7 and 2.6 times the measured."}, "notes": ["BoltzTraP2 interpolated the bands from 213 irreducible k-points. The sums over the Fermi surface are at 300 K, without spin–orbit coupling. The plasma frequency is Drude's, unscreened. All electrons are taken to have one mean free path λ, which isn't calculated. Correlations that make electrons heavier are left out."], "values": {"plasma_frequency_eV": 5.61, "rms_fermi_velocity_1e5_m_per_s": 8.64, "resistivity_times_mean_free_path_1e-16_ohm_m2": 13.9, "lowest_plasma_frequency_eV": 4.89, "highest_plasma_frequency_eV": 5.94, "resistivity_times_mean_free_path_along_best_axis_1e-16_ohm_m2": 12.8, "resistivity_times_mean_free_path_along_worst_axis_1e-16_ohm_m2": 16.7}, "structure": {"cell": {"a": 4.386, "c": 20.567}, "sites": [["Mg", "6c", 0, 0, 0.3818], ["Pd", "3a", 0, 0, 0], ["Pd", "6c", 0, 0, 0.2479], ["Al", "6c", 0, 0, 0.1277]], "relaxed_in": "r²SCAN", "starting_structure": "a calculated one from the Alexandria database"}, "ground_state": {"method": "r²SCAN", "program": "dft", "energy_above_hull_meV_per_atom": 56, "magnetic_order": "none"}, "notes_on_the_results": {"notes": ["The plasma frequency is 5.94 eV in the ab plane and 4.89 along c, with a root mean square of 5.61. On their own k-mesh, these sums have 0.26 states per eV and atom at the Fermi level.", "The resistivity times λ is 12.8 × 10⁻¹⁶ Ω m² in the ab plane and 16.7 along c, with a harmonic mean of 13.9."]}, "run_times": {"this_property": ["r²SCAN single point with band energies, 2 runs (7 atoms, 392 k-points): 14 s (bands at 98 k-points) and 16 s (bands at 213 k-points) on 4 vCPUs (AMD EPYC).", "r²SCAN single point with band energies (7 atoms, 392 k-points, bands at 320 k-points): 8 s on 16 vCPUs (AMD EPYC).", "BoltzTraP2, band interpolation and Boltzmann transport, 2 runs (7 atoms, 5 bands): 11 s (213 irreducible k-points) and 12 s (98 irreducible k-points) on 4 vCPUs (Intel Xeon).", "Together these used 5.7 vCPU-minutes."]}}